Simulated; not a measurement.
{"formula": "BiIn2GaS6", "space_group": "P2_1/m", "property": "orbital make-up of the electronic states", "method": {"name": "r²SCAN+rVV10, with Löwdin's projections of the states", "program": "our DFT code", "known_error": "In our tests on 61 crystals, our DFT code and VASP agreed within 0.05 eV on a centre and 1 point on a share nine times in ten, but another choice of orbitals often changes a share by 10 to 60% of itself, and typically moves a centre by 0.1 eV, or by 0.3 for an early metal's d and 0.7 for a metal's p."}, "notes": ["Our DFT code projects the states on free atoms' orbitals, made orthogonal by Löwdin's method, and our own script averages over energy, so counts and shares are approximate.", "A shell's centre is the mean energy of the middle 80% of its filled states, over all its element's atoms, and its marks are the means around their 10% and 90% points. Its count includes its share of the bonds, so a formally empty shell has one too.", "Energies are from the valence-band top, and states are counted down to −17 eV. A shell may have gaps between its marks, so its centre is a mean and needn't be a level. Weight in a distant band can pull a mark far out, and the centre too.", "The shares of the highest filled and the lowest empty state are means over any states that are degenerate with them. Those within 0.3 eV can differ, since a flatter band nearby can outweigh that state.", "The rest of the states lies in shells that aren't named, such as most elements' outer s, or in no orbital, as between the atoms.", "These states are calculated without spin–orbit coupling, which would split Bi 6p and In 5p.", "The remaining notes are on the crystal's structure and ground state.", "Without spin–orbit coupling, the gap in r²SCAN+rVV10 of a compound of Pb, Bi or Po can be far wider than the real one, as it is in PbTe and Bi₂Te₃.", "With spin–orbit coupling a gap in r²SCAN+rVV10 is usually too narrow, so it needn't be nearer the real one than the gap without."], "values": {"filled_shells": {"Bi 6s": {"electrons_per_atom": 1.9, "centre_eV": -9.7, "lower_mark_eV": -13.4, "upper_mark_eV": -3.3}, "Bi 6p": {"electrons_per_atom": 2.2, "centre_eV": null, "lower_mark_eV": null, "upper_mark_eV": -1.5}, "In 5s": {"electrons_per_atom": 0.9, "centre_eV": -5.81, "lower_mark_eV": -12.6, "upper_mark_eV": -3.2}, "In 5p": {"electrons_per_atom": 1.6, "centre_eV": null, "lower_mark_eV": null, "upper_mark_eV": -1.4}, "Ga 4s": {"electrons_per_atom": 1.0, "centre_eV": -7.08, "lower_mark_eV": -13.1, "upper_mark_eV": -4.0}, "Ga 4p": {"electrons_per_atom": 1.6, "centre_eV": null, "lower_mark_eV": null, "upper_mark_eV": -1.6}, "S 3p": {"electrons_per_atom": 4.6, "centre_eV": -2.07, "lower_mark_eV": -4.9, "upper_mark_eV": -0.4}}, "shares_within_0.3_eV_of_the_valence_band_top_percent": {"S 3p": 92, "Bi 6s": 4, "Bi 6p": 1, "In 5p": 1, "the rest": 2}, "shares_within_0.3_eV_of_the_conduction_band_bottom_percent": {"S 3p": 29, "In 5s": 27, "Bi 6p": 23, "In 5p": 4, "Ga 4s": 2, "Ga 4p": 2, "the rest": 12}, "shares_of_the_highest_filled_state_percent": {"S 3p": 95, "Bi 6s": 1, "the rest": 2}, "shares_of_the_lowest_empty_state_percent": {"In 5s": 28, "S 3p": 27, "Bi 6p": 18, "Ga 4s": 8, "In 5p": 2, "Bi 6s": 1, "the rest": 16}}, "structure": {"cell": {"a": 11.187, "b": 3.799, "c": 12.284, "beta": 116.81}, "sites": [["Bi", "2e", 0.0936, 0.25, 0.3881], ["In", "2e", 0.24, 0.25, 0.7764], ["In", "2e", 0.4498, 0.25, 0.3563], ["Ga", "2e", 0.6666, 0.25, 0.9059], ["S", "2e", 0.0108, 0.25, 0.7802], ["S", "2e", 0.2381, 0.25, 0.1308], ["S", "2e", 0.4584, 0.25, 0.7336], ["S", "2e", 0.6418, 0.25, 0.0769], ["S", "2e", 0.656, 0.25, 0.5687], ["S", "2e", 0.8593, 0.25, 0.396]], "relaxed_in": "r²SCAN+rVV10", "starting_structure": "a calculated one from the Materials Project"}, "ground_state": {"method": "r²SCAN+rVV10", "program": "our DFT code", "energy_above_hull_meV_per_atom": 0, "magnetic_order": "none"}, "notes_on_the_results": {"notes": ["Part of Bi 6p lies far down, among the s bands, which pull its lower mark down to −11.4 eV, and can pull its centre too, which comes out at −3.79 eV, so neither is given as a value.", "Part of In 5p lies far down, among the s bands, which pull its lower mark down to −12.9 eV, and can pull its centre too, which comes out at −5.98 eV, so neither is given as a value.", "Part of Ga 4p lies far down, among the s bands, which pull its lower mark down to −12.6 eV, and can pull its centre too, which comes out at −5.78 eV, so neither is given as a value."]}, "run_times": {"this_property": ["Our DFT code, r²SCAN+rVV10 single point with density of states (20 atoms, 63 k-points, 450-point k-mesh for the density of states): 76 s on 16 vCPUs (Intel Xeon)."]}}